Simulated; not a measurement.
{"formula": "HgCdTe2", "space_group": "P-4m2", "property": "electric field gradients and quadrupole couplings", "method": {"name": "r²SCAN+rVV10", "program": "dft", "known_error": "These runs use's own PAW data, which differ from the ground state's."}, "notes": ["The gradients are for atoms at rest. Vzz is the tensor's principal value of largest size. A coupling is the size of eQVzz/h, for the isotope's tabulated quadrupole moment Q (Stone, IAEA, INDC(NDS)-0833, 2021).", "Spin–orbit coupling is left out, which can move the gradients at and beside Hg and Te. In our tests it moved some heavy elements' by next to nothing, and Bi's in Bi₂Se₃ by over half.", "We haven't compared a gradient at Hg with measurement, so the known error doesn't cover it.", "The remaining notes are on the crystal's structure and ground state.", "The ground state's two gaps alone don't show whether spin–orbit coupling has inverted the bands.", "With spin–orbit coupling a gap in r²SCAN+rVV10 is usually too narrow, unless the bands are inverted, so it needn't be nearer the real one than the gap without."], "caution": "Some of these results are doubtful; see the notes after them.", "structure": {"cell": {"a": 4.615, "c": 6.511}, "sites": [["Hg", "1a", 0, 0, 0], ["Cd", "1c", 0.5, 0.5, 0.5], ["Te", "2g", 0, 0.5, 0.2511]], "relaxed_in": "r²SCAN+rVV10", "starting_structure": "an ordered model of a disordered alloy, made by putting other elements into a structure from the Materials Project or the Crystallography Open Database and relaxing it with the learned potential PET-OMat"}, "values": {"sites": {"Hg": {"Vzz_1e21_V_per_m2": -0.26, "asymmetry": 0.0, "Vzz_axis": "along c", "isotope": "201Hg", "quadrupole_coupling_size_MHz": 2.41, "highest_NQR_line_MHz": 1.21}, "Cd": {"Vzz_1e21_V_per_m2": 0.22, "asymmetry": 0.0}, "Te": {"Vzz_1e21_V_per_m2": 7.95, "asymmetry": 1.0}}}, "ground_state": {"method": "r²SCAN+rVV10", "program": "dft", "energy_above_hull_meV_per_atom": 5, "magnetic_order": "none"}, "notes_on_the_results": {"notes": ["Where the asymmetry is near 1, Vzz's sign and axis say little.", "The remaining notes are on the crystal's structure and ground state.", "In r²SCAN+rVV10, a gap as narrow as this crystal's is often half the real one, or less."]}, "run_times": {"this_property": ["r²SCAN+rVV10 single point with electric field gradients (4 atoms, 256 k-points): 14 s on 4 vCPUs (Intel Xeon)."]}}